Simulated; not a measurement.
{"formula": "AuAsTe", "space_group": "P-1", "property": "one free layer's structure and bands, and the energy to peel it off the crystal", "method": {"name": "r²SCAN+rVV10", "program": "dft", "known_error": "In our tests its exfoliation energies lay within the wide scatter of measurements for three crystals and 35% under the one measurement for a fourth, and of gapless layers only graphene has been compared, whose work function it put 0.3 eV too low."}, "notes": ["The layer's values leave out spin–orbit coupling.", "The layer was relaxed with about 14 Å of vacuum between its images, keeping its symmetry, and wasn't tested for distortions or unstable vibrations. Its cell is converged to about 0.3% by its stress, with any steps made between relaxations in fixed cells.", "The space group and the ground state are the bulk crystal's, as are the sizes of the errors in the later notes, though their warnings about the method hold for the layer too."], "caution": "Some of these results are doubtful; see the notes after them.", "structure": {"free_layer": {"layer_group_in_its_standard_setting": "p-1", "cell": {"a": 4.026, "b": 6.426, "gamma": 96.61}, "columns": ["element", "x", "y", "height_Å"], "atoms": [["Au", 0.9786, 0.3943, -1.279], ["Au", 0.0214, 0.6057, 1.279], ["As", 0.4561, 0.1817, -0.446], ["As", 0.5439, 0.8183, 0.446], ["Te", 0.5135, 0.6629, -2.006], ["Te", 0.4865, 0.3371, 2.006]], "relaxed_in": "r²SCAN+rVV10"}, "bulk_crystal": {"cell": {"a": 4.057, "b": 6.185, "c": 6.547, "alpha": 104.95, "beta": 97.78, "gamma": 100.66}, "sites": [["Au", "2i", 0.0514, 0.2216, 0.4491], ["As", "2i", 0.5222, 0.9259, 0.7998], ["Te", "2i", 0.3632, 0.6552, 0.252]], "relaxed_in": "r²SCAN+rVV10", "starting_structure": "a calculated one from the Alexandria database"}}, "values": {"exfoliation_energy_meV_per_Å2": 30.5, "exfoliation_energy_meV_per_atom": 134, "layer_band_gap_eV": 0.0, "layer_states_at_fermi_level_per_eV_per_atom": 0.32, "layer_work_function_eV": 4.2, "layer_magnetic_order": "none", "layer_thickness_between_outermost_nuclei_Å": 4.01, "layer_strain_when_freed_percent": {"least": -2.3, "greatest": 0.0}, "layer_spacing_in_the_crystal_Å": 5.82, "shortest_contact_between_layers_Å": 3.38}, "ground_state": {"method": "r²SCAN+rVV10", "program": "dft", "energy_above_hull_meV_per_atom": 70, "magnetic_order": "none"}, "notes_on_the_results": {"notes": ["The shortest contact between the crystal's layers is Au–Te, which may be partly a chemical bond, unlike those in the van der Waals crystals of our tests."]}, "run_times": {"this_property": ["r²SCAN+rVV10 single point, 11 runs (6 atoms): from 10 s (126 k-points, cell with vacuum) to 36 s (1,512 k-points) on 16 vCPUs (AMD EPYC), summing to 4.1 min.", "r²SCAN+rVV10 relaxation in a fixed cell, 6 runs (6 atoms, 126 k-points, cell with vacuum): from 13 s to 19 s (both of those: 5 steps) on 16 vCPUs (AMD EPYC), summing to 99 s.", "r²SCAN+rVV10 single point with band energies (6 atoms, 126 k-points, bands at 274 k-points, cell with vacuum): 14 s on 16 vCPUs (AMD EPYC).", "Together these used 96 vCPU-minutes."]}}